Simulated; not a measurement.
{"material": "amorphous Ta₆₁Al₁₉Nb₁₂Si₈ oxide", "nominal_atomic_percent": {"Al": 5.81, "Nb": 3.67, "O": 69.42, "Si": 2.45, "Ta": 18.65}, "how_its_cells_were_made": "The learned potential PET-MAD-S 1.6 cooled 6 melts of about 99 atoms (starting temperature 4000 to 4400 K) at 89 to 97 K/ps, with its pressure corrected to DFT's, to 45% of their starting temperature, and then to 300 K in a few ps. VASP, in r²SCAN+rVV10 without spin, then relaxed each glass's atoms and volume at 0 K. Springs kept the hot anions from pairing. So fast a quench leaves more disorder than a real glass has, and the composition may really crystallise or unmix.", "cell": "Number 4 of 6. One cell's values scatter about the glass's.", "atoms_in_the_cell": {"Al": 6, "Nb": 4, "O": 70, "Si": 3, "Ta": 18}, "structure": {"method": "A learned potential's quench, last relaxed in r²SCAN+rVV10 by our DFT code.", "cubic_cell_side_angstrom": 10.991, "positions_angstrom": {"Al": [[9.95, 4.35, 0.53], [7.4, 9.65, 4.81], [1.0, 4.06, 2.98], [6.3, 5.26, 2.99], [5.62, 7.57, 5.18], [0.96, 0.41, 10.02]], "Nb": [[9.58, 0.16, 7.13], [3.79, 7.92, 10.77], [6.57, 8.42, 1.79], [9.36, 10.84, 1.37]], "O": [[9.72, 3.08, 10.34], [10.01, 8.13, 10.36], [0.52, 5.02, 6.09], [9.46, 9.41, 8.13], [8.23, 1.31, 8.0], [2.75, 1.47, 7.56], [10.6, 0.94, 8.9], [8.6, 7.18, 6.84], [8.49, 1.29, 2.17], [3.94, 3.1, 10.77], [5.17, 4.68, 6.07], [6.73, 6.22, 4.62], [9.95, 7.28, 1.94], [6.33, 8.96, 6.16], [1.96, 5.48, 3.69], [4.63, 4.69, 3.31], [10.15, 10.01, 2.89], [2.2, 4.38, 8.8], [10.65, 1.5, 6.37], [2.79, 0.82, 10.16], [9.11, 2.37, 4.61], [3.48, 9.72, 0.33], [10.22, 6.43, 4.33], [7.33, 7.64, 9.09], [2.48, 3.44, 2.16], [5.63, 4.48, 1.11], [2.93, 5.61, 6.73], [5.19, 1.09, 7.37], [4.46, 3.43, 8.06], [6.25, 5.16, 8.92], [8.52, 10.65, 5.76], [6.08, 8.7, 3.77], [3.72, 7.46, 1.75], [10.78, 3.55, 7.88], [4.0, 6.34, 9.51], [7.44, 3.93, 3.08], [3.33, 3.26, 5.18], [5.27, 7.0, 7.01], [5.35, 0.56, 10.37], [6.89, 6.65, 2.12], [5.44, 2.11, 2.92], [6.92, 2.7, 10.14], [3.45, 9.84, 3.45], [8.93, 4.58, 5.81], [0.2, 5.53, 0.02], [0.3, 10.05, 6.53], [1.2, 8.13, 2.11], [8.28, 0.19, 10.64], [6.73, 10.22, 8.49], [5.6, 10.25, 1.79], [10.56, 4.03, 2.09], [6.7, 0.21, 4.02], [10.33, 6.16, 8.51], [1.38, 7.42, 7.62], [6.57, 2.53, 5.36], [1.36, 9.92, 9.11], [4.16, 0.89, 5.19], [1.93, 7.6, 10.63], [3.97, 7.12, 4.58], [1.15, 2.4, 9.89], [8.68, 8.37, 4.39], [3.33, 9.92, 6.78], [8.37, 5.12, 0.16], [10.98, 0.1, 0.49], [8.15, 9.27, 1.4], [3.82, 1.08, 1.57], [1.23, 8.3, 4.51], [5.72, 8.03, 0.17], [4.38, 8.8, 8.99], [0.66, 3.14, 4.42]], "Si": [[3.81, 0.46, 6.76], [10.65, 2.56, 9.18], [3.98, 0.24, 0.13]], "Ta": [[2.97, 2.65, 9.19], [7.58, 2.19, 3.69], [3.38, 5.1, 4.84], [4.21, 3.16, 1.73], [1.62, 9.26, 7.45], [4.95, 2.74, 6.16], [10.43, 3.28, 5.77], [7.08, 0.84, 9.47], [2.76, 8.12, 3.3], [9.17, 7.7, 8.66], [0.97, 5.5, 7.76], [4.92, 0.18, 3.21], [8.59, 6.32, 5.23], [6.78, 4.46, 10.56], [10.52, 8.18, 3.51], [0.24, 7.28, 0.49], [5.99, 8.59, 8.11], [4.54, 5.46, 7.94]]}}, "density": {"method": "The volume that VASP's r²SCAN+rVV10 gave after the learned potential's quench.", "known_error": "It was 4% from the measured density (root mean square) in 45 oxide glasses and dense films.", "g_per_cm3": 6.25}, "thermal_conductivity": {"method": "Calculated by the harmonic theory of Allen and Feldman, in r²SCAN+rVV10 without spin, by our plane-wave PAW DFT code. That relaxed the cell's atoms again at its volume, to 0.003 eV/Å, and found its force constants by perturbation theory, at 500 eV and Γ. They were interpolated to 4×4×4 wavevectors, with the long-ranged forces of the Born charges. A mode's diffusivity sums its couplings to the others by the heat flux, and we gave that sum's delta function a Gaussian's standard deviation of 1.2 meV, which is four spacings of the lower half of the modes. The modes have Bose–Einstein statistics, and the structure is frozen at every temperature. Anharmonicity, the long free paths of sound waves, any electrons' heat and a film's interfaces are left out.", "known_error": "It usually reads low, and it failed its check on films. For about 55 bulk oxide glasses at room temperature, it gave a median 0.8 of the measured value, and 0.65 to 1.1 for eight in ten. About a quarter of those were measured as diffusivities, which we multiplied by our own heat capacities. For 19 oxide and nitride films the median was 0.8 too, but that range was 0.5 to 1.6, and it predicted the changes between one laboratory's films no better than assuming none. In–Zn and In–Ga–Zn oxides read 0.45 to 0.75, and no oxide of Hf or Zr could be checked. Other temperatures are nearly unchecked, and the cold values can be much lower still, as Si₃N₄'s was at 100 K.", "at_300_k_w_per_m_k": 0.721, "along_x_y_and_z_at_300_k_w_per_m_k": [0.674, 0.757, 0.731], "by_temperature_w_per_m_k": {"100 K": 0.366, "150 K": 0.5, "200 K": 0.597, "250 K": 0.668, "300 K": 0.721, "400 K": 0.791, "500 K": 0.833, "600 K": 0.859}}, "dielectric_response": {"method": "Perturbation theory in r²SCAN+rVV10 by our DFT code, on a shifted 2×2×2 mesh, with the ions' part from the harmonic modes at Γ. One soft mode can dominate that part in a cell.", "known_error": "These weren't themselves checked against measurements. In 356 oxide cells both constants were a median 2% above those of a method in VASP, whose static constant erred by about 25% against measured oxides. That one was 1.6 to 1.8 times too high for five of nine films with much La or Zr, and only 0.4 to 0.6 of the four highest measured constants, those of Nb₂O₅, SrTa₂O₆, LaLuO₃ and a bismuth borate.", "electronic_dielectric_constant": 4.01, "static_dielectric_constant": 16.3, "mean_born_charges_e": {"Al": 3.34, "Nb": 6.33, "O": -2.3, "Si": 3.6, "Ta": 5.83}}, "run_times": ["r²SCAN+rVV10 relaxation, perturbation theory with a field and Allen–Feldman sums in our DFT code (101 atoms): 517 s on 16 vCPUs (AMD EPYC)."]}